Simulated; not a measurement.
{"formula": "YbHf2Ir3", "space_group": "P4/mmm", "property": "Bader charges", "method": {"name": "r²SCAN, with Bader's analysis of the density", "program": "our DFT code", "known_error": "In our tests on over 100 crystals, our DFT code's and VASP's mean charges of an element differed by 0.01 e in the median, and by about 0.3 e at most, in perchlorates, where our DFT code's match a calculation with all the electrons."}, "notes": ["A Bader charge is not an oxidation state: in a salt it's usually smaller, and in an alloy it also counts how the atoms share the space.", "Our own script averages the atoms' charges, and gives any maximum of the density on a bond between two like atoms of a non-metal or metalloid to those atoms.", "The values leave out spin–orbit coupling.", "The remaining notes are on the crystal's structure and ground state.", "r²SCAN binds trivalent Yb too weakly, by about 0.6 eV for each Yb atom beyond its usual error, and divalent YbCl₂ by 0.4, in our tests against measurement. It also puts Yb's filled 4f levels too high, which narrows the gap of a compound of divalent Yb or closes it."], "caution": "Some of these results are doubtful; see the notes after them.", "values": {"mean_charges_e": null}, "structure": {"cell": {"a": 3.216, "c": 10.552}, "sites": [["Yb", "1a", 0, 0, 0], ["Hf", "2g", 0, 0, 0.3373], ["Ir", "1d", 0.5, 0.5, 0.5], ["Ir", "2h", 0.5, 0.5, 0.1949]], "relaxed_in": "r²SCAN", "starting_structure": "a guess, made by putting other elements into another crystal's structure, and relaxing or resizing it with learned potentials"}, "ground_state": {"method": "r²SCAN", "program": "our DFT code", "energy_above_hull_meV_per_atom": 20, "magnetic_order": "antiferromagnetic"}, "notes_on_the_results": {"notes": ["A run for this analysis departs from the ground state's: a moment differs by 0.63 μB. So one of the two isn't converged, or they are in different states. For that reason its figures, which follow, don't count as the crystal's values.", "Bader charges, in e, as each element's mean: Yb +1.39, Hf +1.81 and Ir −1.67.", "The atoms' regions have mean volumes, in Å³, of: Yb 14.8, Hf 11.9 and Ir 23.5.", "The remaining notes are on the crystal's structure and ground state.", "DFT often gives a metal weak moments that the real one lacks, so this one's may not be real.", "Spin–orbit coupling takes the ground state's density of states at the Fermi level from 0.84 to 1.11 per eV per atom. So large a change may come from a sharp peak, and is then unreliable."]}, "run_times": {"this_property": ["Our DFT code, r²SCAN single point with Bader charges (12 atoms, 512 k-points, spin-polarised): 80 s on 16 vCPUs (Intel Xeon)."]}}